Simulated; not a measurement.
{"formula": "Sc6RuIn2", "space_group": "P-62m", "property": "orbital make-up of the electronic states", "method": {"name": "r²SCAN, with Löwdin's projections of the states", "program": "our DFT code", "known_error": "In our tests on 61 crystals, our DFT code and VASP agreed within 0.05 eV on a centre and 1 point on a share nine times in ten, but another choice of orbitals often changes a share by 10 to 60% of itself, and typically moves a centre by 0.1 eV, or by 0.3 for an early metal's d and 0.7 for a metal's p."}, "notes": ["Our DFT code projects the states on free atoms' orbitals, made orthogonal by Löwdin's method, and our own script averages over energy, so counts and shares are approximate.", "A shell's centre is the mean energy of the middle 80% of its filled states, over all its element's atoms, and its marks are the means around their 10% and 90% points. Its count includes its share of the bonds, so a formally empty shell has one too.", "Energies are from the Fermi level, and states are counted down to −12 eV, or −17 for Sc 3d, In 5s and In 5p. A shell may have gaps between its marks, so its centre is a mean and needn't be a level. Weight in a distant band can pull a mark far out, and the centre too.", "Densities of states are of both spins, and are converged to about 5%, except beside narrow peaks and in dips. Those at the Fermi level are averaged over about 0.1 eV, so beside a steep edge they take in its tail.", "The rest of the states lies in shells that aren't named, such as most elements' outer s, or in no orbital, as between the atoms. Most metals' empty p shells aren't projected on, so their neighbours' counts and shares take in part of that weight.", "The d shell of Sc is wide enough to take in part of the neighbours' states, so its weight in the filled states and at the Fermi level can be too high.", "These states are calculated without spin–orbit coupling, which would split In 5p."], "caution": "The crystal's structure or ground state is in some doubt; see the notes after the results.", "structure": {"cell": {"a": 8.111, "c": 3.57}, "sites": [["Sc", "3f", 0.3879, 0, 0], ["Sc", "3g", 0.7584, 0, 0.5], ["Ru", "1a", 0, 0, 0], ["In", "2d", "1/3", "2/3", 0.5]], "relaxed_in": "r²SCAN", "starting_structure": "a calculated one from the Alexandria database"}, "values": {"filled_shells": {"Sc 3d": {"electrons_per_atom": 1.7, "centre_eV": -1.37, "lower_mark_eV": -3.3, "upper_mark_eV": -0.2}, "Ru 4d": {"electrons_per_atom": 7.6, "centre_eV": -2.27, "lower_mark_eV": -2.9, "upper_mark_eV": -1.4}, "In 5s": {"electrons_per_atom": 1.3, "centre_eV": -5.69, "lower_mark_eV": -7.0, "upper_mark_eV": -2.9}, "In 5p": {"electrons_per_atom": 2.8, "centre_eV": -1.84, "lower_mark_eV": -4.2, "upper_mark_eV": -0.6}}, "states_at_the_fermi_level_per_eV_per_atom": 1.06, "mean_states_per_eV_per_atom_in_ranges_from_the_fermi_level": {"−1.5 to 0 eV": 0.8, "−0.3 to 0 eV": 0.98, "0 to 0.3 eV": 0.88, "0 to 1.5 eV": 1.03}, "shares_at_the_fermi_level_percent": {"Sc 3d": 69, "In 5p": 10, "Ru 4d": 5, "In 5s": 1, "the rest": 15}, "states_at_the_fermi_level_per_eV_per_atom_of_its_element": {"Sc 3d": 1.1, "Ru 4d": 0.52, "In 5s": 0.026, "In 5p": 0.47}}, "ground_state": {"method": "r²SCAN", "program": "our DFT code", "energy_above_hull_meV_per_atom": 41, "magnetic_order": "ferromagnetic"}, "notes_on_the_results": {"notes": ["Within 1.5 eV of the Fermi level the density of states, per eV and atom and averaged over about 0.1 eV, is highest (1.48) at +0.60 eV. Within 1.5 eV of the Fermi level it is lowest (0.56) at the lower end of that range.", "The remaining notes are on the crystal's structure and ground state.", "DFT often gives a metal weak moments that the real one lacks, so this one's may not be real."]}, "run_times": {"this_property": ["Our DFT code, r²SCAN single point with density of states, 2 runs (9 atoms, 1,800-point k-mesh for the density of states, spin-polarised): 72 s (250 k-points) and 1.8 min (960 k-points) on 16 vCPUs (AMD EPYC)."]}}